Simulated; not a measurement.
{"material": "P6₃/mmc Pm(0001) on I4/mmm WSi₂(001)", "family": "joints between two conductors", "design": {"substrate": "WSi2", "film": "Pm", "fit": 1}, "method": "One abrupt interface between two stoichiometric slabs in vacuum, at 0 K, with the film strained to the substrate. Indices are on the axes of each space group's standard setting. Each crystal was relaxed beforehand in r²SCAN+rVV10 in VASP. The learned potential PET-MAD ranked its faces and endings, and with D3 chose the arrangement, and but for magnetic metals and some other magnets set the film's thinning and inner displacements and each slab's far face, which DFT holds as they are. r²SCAN+rVV10 in our DFT code (PAW, 480 eV, dipole correction) relaxed up to 6 Å on each side of the interface, and the same atoms of each slab alone, for up to three pairs of endings. The values are those of the pair with the highest work of separation less the cost of its two cuts, which is the potential's less what the bare slabs gain in DFT.", "check_against_measurements": {"summary": "The works were compared with published values for 30 pairs. The 6 pairs of solid elements, whose values rest on estimated surface energies, were 0.27 J/m² off (root mean square), but the 24 of a metal on a carbide, nitride or boride, mostly measured as liquid drops and then raised by 28% (the median by which the solid metals' calculated surface energies exceed their liquids' measured surface tensions), were 1.3 J/m² too high on average, and their differences hardly beat predicting none (1.15 against 1.26 J/m²). The work functions of 41 faces, nearly all of elements, were 0.31 eV off, and 0.11 eV too low on average. Works between other compounds, and the distance, are unchecked. About a fifth of the library was added after this comparison: most of its magnets, ordered alloys and semimetals, every crystal of over 24 atoms, and those with Pr, Nd or a noble gas.", "properties": {"work of separation": {"bar": "missed, with an error in a change of 1.18 J/m², against a bar of 0.45 and 1.44 for predicting no change", "least_change_taken_as_resolved": "1.45 J/m²"}, "contact potential": {"bar": "missed, with an error in a change of 0.41 eV, against a bar of 0.30 and 0.82 for predicting no change", "least_change_taken_as_resolved": "0.45 eV"}}}, "warnings": ["The 4f electrons of Pm are held in the core, as for a trivalent atom, by pslibrary's PAW files with an added f projector that was set by agreement with VASP.", "Nothing tests how far the two crystals would react in time, or whether this interface could be grown. Other faces, endings or oxygen contents can give very different values."], "caution": "Some of these results are doubtful; see the notes after them.", "substrate": {"formula": "WSi2", "space_group": "I4/mmm", "lattice_lengths_A": [3.204, 3.204, 7.795], "face": "(001)", "cells_in_the_ending": 1, "outer_planes_before_relaxing": "Si, W at 1.3 Å, Si at 2.6 Å", "on_the_relaxed_bare_face": "each element's outermost atom lies at a depth of 0.0 Å for Si and 1.2 Å for W", "bare_work_function_eV": 4.63}, "film": {"formula": "Pm", "space_group": "P6_3/mmc", "lattice_lengths_A": [3.66, 3.66, 11.747], "face": "(0001)", "cells_in_the_ending": 1, "outer_planes_before_relaxing": "Pm, Pm at 2.9 Å", "note": "The lattice lengths are the unstrained crystal's, and the bare levels the strained film's.", "bare_work_function_eV": 3.34}, "fit": "7 cells of Pm(0001) on 8 of WSi₂(001), with [1-100] along [100], in 82.1 Å² and 100 atoms; the film is strained by +1.1% and +0.0% in the plane and −0.7% along its normal", "values": {"work_of_separation_J_per_m2": 3.76, "shortest_distance_across_A": 2.85, "contact_potential_eV": -1.28}, "standard_errors": {}, "definitions": {"work_of_separation_J_per_m2": "The energy to part the interface into two relaxed slabs, with the film still strained.", "shortest_distance_across_A": "The shortest distance between an atom of the substrate and one of the film.", "contact_potential_eV": "The film's work function less the substrate's, on the bare faces that join."}, "search": ["the learned potential PET-MAD, with D3's dispersion, relaxed 32 placings, and has a work of separation of 3.31 J/m² for this one", "WSi₂ ends, before relaxing and in one cell of its face, in Si, W at 1.3 Å, Si at 2.6 Å", "Pm ends, before relaxing and in one cell of its face, in Pm, Pm at 2.9 Å", "the potential has no spin, and was given La in place of Pm"], "other_endings": [], "bonding": "shortest distance across 2.85 Å (Pm–Si, the film's atom first); contacts within 1.17 times their covalent radii and 0.7 Å of both atoms' shortest: Pm–Si 29.2 per nm² at 2.85–3.49 Å, Pm–W 4.9 per nm² at 3.42–3.52 Å", "structure": {"cell_A": [[-6.407, 0.0, 0.0], [-3.204, -12.814, 0.0], [0.0, 0.0, 34.56]], "symbols": "Si W Si Si W Si Si W Si Si W Si Si W Si Si W Si Si W Si Si W Si Si W Si Si W Si Si W Si Si W Si Si W Si Si W Si Si W Si Si W Si Si W Si Si W Si Si W Si Si W Si Si W Si Si W Si Si W Si Si W Si Pm Pm Pm Pm Pm Pm Pm Pm Pm Pm Pm Pm Pm Pm Pm Pm Pm Pm Pm Pm Pm Pm Pm Pm Pm Pm Pm Pm", "substrate_atoms": 72, "positions_from_the_learned_potential_A": [[-4.8, -8.01, 6.6], [-6.4, -9.61, 7.88], [-4.8, -8.01, 9.13], [-6.41, -9.61, 10.44], [-4.81, -8.01, 11.73], [-6.4, -9.61, 13.04], [-4.83, -8.01, 14.36], [-6.41, -9.62, 15.65], [-4.69, -8.05, 16.91], [-4.8, -4.81, 6.6], [-6.4, -6.41, 7.88], [-4.8, -4.81, 9.13], [-6.41, -6.41, 10.44], [-4.81, -4.81, 11.73], [-6.41, -6.41, 13.05], [-4.83, -4.81, 14.36], [-6.41, -6.41, 15.68], [-4.68, -4.78, 16.91], [-4.8, -1.6, 6.6], [-6.4, -3.2, 7.88], [-4.8, -1.6, 9.13], [-6.41, -3.2, 10.44], [-4.81, -1.6, 11.73], [-6.41, -3.21, 13.04], [-4.81, -1.61, 14.32], [-6.41, -3.19, 15.65], [-4.71, -1.55, 16.87], [-8.0, -8.01, 6.6], [-3.2, -9.61, 7.88], [-8.01, -8.01, 9.13], [-3.2, -9.61, 10.44], [-8.01, -8.01, 11.73], [-3.2, -9.61, 13.02], [-7.98, -8.01, 14.36], [-3.2, -9.64, 15.55], [-8.13, -8.04, 16.91], [-1.6, -4.81, 6.6], [-3.2, -6.41, 7.88], [-1.6, -4.81, 9.13], [-3.2, -6.41, 10.44], [-1.6, -4.81, 11.73], [-3.2, -6.41, 13.02], [-1.58, -4.81, 14.36], [-3.2, -6.41, 15.56], [-1.71, -4.77, 16.91], [-1.6, -1.6, 6.6], [-3.2, -3.2, 7.88], [-1.6, -1.6, 9.13], [-3.2, -3.2, 10.44], [-1.6, -1.6, 11.73], [-3.2, -3.21, 13.01], [-1.59, -1.61, 14.32], [-3.2, -3.17, 15.55], [-1.69, -1.53, 16.87], [-4.8, -11.21, 6.6], [-3.2, -0.0, 7.88], [-4.8, -11.21, 9.13], [-3.2, -0.0, 10.44], [-4.81, -11.21, 11.73], [-6.4, -12.81, 13.01], [-4.81, -11.21, 14.32], [-6.41, -12.78, 15.54], [-4.7, -11.29, 16.88], [-8.0, -11.21, 6.6], [-6.4, -0.0, 7.88], [-8.01, -11.21, 9.13], [-6.41, -0.0, 10.44], [-8.01, -11.21, 11.73], [-9.61, -12.81, 13.01], [-8.0, -11.21, 14.32], [-6.4, -0.03, 15.53], [-8.11, -11.27, 16.87], [-1.65, -3.34, 27.96], [-5.9, -3.34, 25.13], [-1.51, -3.67, 22.04], [-6.37, -0.64, 19.12], [-4.85, -5.17, 27.96], [-2.7, -5.17, 25.13], [-4.75, -5.53, 22.26], [-3.17, -2.98, 19.09], [-4.85, -8.83, 27.96], [-2.7, -8.83, 25.13], [-4.78, -9.18, 22.2], [-3.19, -6.41, 19.11], [-8.05, -7.0, 27.96], [-5.9, -7.0, 25.13], [-7.9, -7.36, 22.16], [-6.37, -4.48, 19.36], [-4.85, -12.49, 27.96], [-9.1, -12.49, 25.13], [-1.53, -0.01, 22.12], [-3.21, -9.83, 19.1], [-8.05, -10.66, 27.96], [-5.9, -10.66, 25.13], [-7.95, -11.05, 22.33], [-6.43, -8.34, 19.35], [-4.85, -1.51, 27.96], [-2.7, -1.51, 25.13], [-4.71, -1.85, 22.32], [-6.44, -12.18, 19.11]], "relaxed_positions_A": [[-4.8, -8.01, 6.6], [-6.4, -9.61, 7.88], [-4.8, -8.01, 9.13], [-6.41, -9.61, 10.44], [-4.81, -8.01, 11.73], [-6.41, -9.6, 13.06], [-4.83, -8.01, 14.38], [-6.4, -9.62, 15.71], [-4.66, -8.06, 16.96], [-4.8, -4.81, 6.6], [-6.4, -6.41, 7.88], [-4.8, -4.81, 9.13], [-6.41, -6.41, 10.44], [-4.81, -4.81, 11.73], [-6.41, -6.41, 13.07], [-4.84, -4.8, 14.39], [-6.41, -6.41, 15.74], [-4.65, -4.77, 16.96], [-4.8, -1.6, 6.6], [-6.4, -3.2, 7.88], [-4.8, -1.6, 9.13], [-6.41, -3.2, 10.44], [-4.81, -1.6, 11.73], [-6.41, -3.21, 13.06], [-4.81, -1.61, 14.34], [-6.41, -3.2, 15.72], [-4.69, -1.53, 16.91], [-8.0, -8.01, 6.6], [-3.2, -9.61, 7.88], [-8.01, -8.01, 9.13], [-3.2, -9.61, 10.44], [-8.01, -8.01, 11.73], [-3.2, -9.6, 13.04], [-7.98, -8.02, 14.38], [-3.21, -9.66, 15.57], [-8.17, -8.05, 16.95], [-1.6, -4.81, 6.6], [-3.2, -6.41, 7.88], [-1.6, -4.81, 9.13], [-3.2, -6.41, 10.44], [-1.6, -4.81, 11.73], [-3.2, -6.41, 13.05], [-1.58, -4.8, 14.38], [-3.21, -6.41, 15.59], [-1.76, -4.77, 16.96], [-1.6, -1.6, 6.6], [-3.2, -3.2, 7.88], [-1.6, -1.6, 9.13], [-3.2, -3.2, 10.44], [-1.6, -1.6, 11.73], [-3.2, -3.22, 13.04], [-1.6, -1.61, 14.34], [-3.2, -3.17, 15.58], [-1.71, -1.51, 16.91], [-4.8, -11.21, 6.6], [-3.2, -0.0, 7.88], [-4.8, -11.21, 9.13], [-3.2, -0.0, 10.44], [-4.81, -11.21, 11.73], [-6.41, -12.82, 13.03], [-4.81, -11.21, 14.33], [-6.41, -12.77, 15.57], [-4.71, -11.29, 16.9], [-8.0, -11.21, 6.6], [-6.4, -0.0, 7.88], [-8.01, -11.21, 9.13], [-6.41, -0.0, 10.44], [-8.01, -11.21, 11.73], [-9.61, -12.81, 13.03], [-8.01, -11.21, 14.33], [-6.41, -0.04, 15.58], [-8.1, -11.28, 16.9], [-1.57, -3.54, 27.91], [-5.83, -3.54, 25.08], [-1.6, -3.55, 22.13], [-6.4, -0.76, 19.07], [-4.78, -5.37, 27.91], [-2.63, -5.37, 25.08], [-4.77, -5.54, 22.19], [-3.18, -2.92, 18.99], [-4.78, -9.03, 27.91], [-2.63, -9.03, 25.08], [-4.74, -9.19, 22.18], [-3.22, -6.43, 19.0], [-7.98, -7.2, 27.91], [-5.83, -7.2, 25.08], [-7.98, -7.2, 22.14], [-6.41, -4.61, 19.27], [-4.78, -12.69, 27.91], [-9.03, -12.69, 25.08], [-1.58, 0.06, 22.17], [-3.23, -9.94, 18.99], [-7.98, -10.86, 27.91], [-5.83, -10.86, 25.08], [-7.93, -10.89, 22.11], [-6.43, -8.32, 19.24], [-4.78, -1.71, 27.91], [-2.63, -1.71, 25.08], [-4.78, -1.83, 22.13], [-6.41, -12.13, 19.03]], "largest_force_eV_per_A": 0.069}, "notes_on_the_results": {"warnings": ["The joined cell has rearranged, moving an atom of Pm in Pm by 2.8 Å, and another search could end elsewhere.", "Alone, the slab of Pm has rearranged, moving an atom of Pm by 2.0 Å, much as in the joined cell. Its bare levels are that slab's, and the work is measured against it."]}, "run_times": ["structure search with the learned potential PET-MAD and D3 (100 atoms): 158 s on 16 vCPUs (AMD EPYC).", "r²SCAN+rVV10 relaxation of a slab in our DFT code, 3 runs (28 to 100 atoms): 239 to 697 s each on 16 vCPUs (Intel Xeon).", "r²SCAN+rVV10 single point of a slab in our DFT code, 3 runs (28 to 100 atoms): 98 to 206 s each on 16 vCPUs (Intel Xeon)."]}